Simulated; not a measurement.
{"formula": "AlF3", "space_group": "Cmcm", "property": "point defect", "of": {"defect": "Mg on Al's site", "site": ["Al", "4a", 0, 0, 0]}, "method": {"name": "HSE06 supercell at one k-point, with the atoms held where r²SCAN left them after a search in PBEsol, and corrected for its size", "program": "VASP 6.6.1, with our DFT code for the band gap and the permittivities, and pydefect 0.10.1 for the correction", "known_error": "Only two deep acceptors' levels were checked, which were 0.06 and 0.13 eV deeper than measured; it binds localised holes less deeply than our study in r²SCAN, by up to 2 eV in the widest gaps."}, "notes": ["Only the nearest neighbours are listed, so longer bonds may be left out.", "The remaining notes are on the crystal's structure and ground state.", "A real form can lie above another if it is made at high pressure or temperature. DFT can also misrank two forms, as r²SCAN puts rutile above anatase, and hcp Co above bcc.", "The gap of a halide in r²SCAN is typically 25 to 35% too narrow, by our tests."], "caution": "Some of these results are doubtful; see the notes after them.", "values": {"host_band_gap_eV": 10.26, "stable_charges": [0, -1], "further_charges_may_be_stable": true, "transition_levels": [{"charges": "0/-1", "above_valence_band_eV": 1.04, "below_conduction_band_eV": 9.22}]}, "structure": {"cell": {"a": 6.927, "b": 11.936, "c": 7.083}, "sites": [["Al", "4a", 0, 0, 0], ["Al", "8d", 0.25, 0.25, 0], ["F", "4c", 0, 0.0274, 0.25], ["F", "8f", 0, 0.2861, 0.0355], ["F", "8g", 0.2223, 0.7269, 0.25], ["F", "16h", 0.1841, 0.1051, 0.5313]], "relaxed_in": "r²SCAN", "starting_structure": "a measured one from the Crystallography Open Database"}, "ground_state": {"method": "r²SCAN", "program": "our DFT code", "energy_above_hull_meV_per_atom": 8, "magnetic_order": "none"}, "notes_on_the_results": {"notes": ["Charges from +1 to −1 were calculated, in a supercell of 72 atoms whose images lie 9.9 Å apart. There, at one mean-value k-point, away from Γ, VASP relaxed eight defect structures with PBEsol, and then, with r²SCAN, the best at each charge that the defect held. A relaxation stops, often at its first step in the second functional, once it is predicted to gain under 4 meV more in the first or 8 meV in the second, and that gain is counted. One that runs out of steps may have up to 50 meV left. The size correction (after Kumagai and Oba) uses a static permittivity of 4.1 to 4.3 by axis. Of two sites it is on the one that is lowest at a charge of −1, by 0.01 eV in PBEsol. Its other charges were started only there, and on another site its levels may differ.", "VASP then ran HSE06 on two of the defect's structures and on the perfect cell, with the atoms held. Those are the states that were stable in r²SCAN or might become so, and the hybrid hasn't tested any other charge. The valence-band top is the perfect cell's highest level, moved by r²SCAN's step from its k-point to the true top, and the gap of 10.3 eV is HSE06's by our DFT code.", "As the Fermi level rises through the gap, the defect's charge goes from 0 to −1. (0/−1) lies 1.04 eV above the valence-band top and 9.22 eV below the conduction-band bottom. No positive state was found to be stable in the gap (but no starting structure put a second hole into the first one's distortion).", "Counting from the valence-band top, the study from r²SCAN's energies, in the same gap, has (0/−1) at 3.28 eV. That study's energy at a charge of 0 isn't plain r²SCAN's, whose self-interaction tends to spread a carrier. The trapped hole's energy is taken from its orbital, as calculated in the same structure without that carrier.", "At a charge of −1, it has 6 F at 1.92 Å, where Al had 6 F at 1.80 Å. At a charge of 0, with one unpaired electron and 75% of the atoms' spin on one F, it has 6 F at 1.83 to 2.16 Å, where Al had 6 F at 1.80 Å.", "With self-interaction taken out, the study in r²SCAN traps a hole 3.28 eV from the valence-band top, at a charge of 0. Methods can differ by half an eV or more on such a carrier, even on one structure.", "HSE06 often makes so wide a gap too narrow, by a few tenths of an eV or, in the widest, by over 2 eV, so levels may lie further from one edge or both than is given, and one just inside the true gap may be missed.", "The remaining notes are on the crystal's structure and ground state.", "The crystal lies 8 meV per atom above another structure of this formula, a measured one (COD 1000467) in space group R-3c."]}, "run_times": {"this_property": ["Our DFT code, r²SCAN single point (24 atoms, 36 k-points): 9 s on 4 vCPUs (AMD EPYC).", "Our DFT code, HSE06 single point with band energies (24 atoms, 3×3×3 k-mesh, bands at 1 k-point): 30 s on 16 vCPUs (AMD EPYC).", "Our DFT code, r²SCAN single point with band energies (24 atoms, 84 k-points, bands at 4 k-points): 16 s on 4 vCPUs (AMD EPYC).", "Our DFT code, r²SCAN DFPT Γ-point phonons, permittivity and Born charges with their ground state (24 atoms, 36 k-points, further k-points of its own for the field's response): 34 s on 16 vCPUs (AMD EPYC).", "pydefect, finite-size charge corrections, 16 runs: 2 to 8 s each on 4 vCPUs (AMD EPYC), summing to 57 s.", "Its runs, timed or not, include those on the perfect crystal, and the semilocal search for the defect's structures."]}}